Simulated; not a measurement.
{"formula": "Sc3RhCu", "space_group": "Cmcm", "property": "optical response and colour of a metal", "method": {"name": "r²SCAN", "program": "dft", "known_error": "In our tests on 21 metals, its reflectance near 633 nm missed the measured one by 4 percentage points in the median, but by 19 to 28 in copper, TiN and AuAl₂, and in an earlier test by 38 in VN."}, "notes": ["The spectrum is that of independent particles, without local fields or spin–orbit coupling. The free electrons' damping isn't calculated, but taken as 0.1 eV. The transitions between bands are smeared by 0.1 eV, and their lifetimes, which would smooth peaks and dips, are left out.", "A reflectance is a flat surface's at normal incidence, and the colour is that of its mirror reflection in daylight. They and ε are means over polarisations. The film is free-standing and has that mean ε, and the sunlight is AM1.5G. The sphere is far smaller than the wavelength, and a value for a range is a mean over photon energy. The dip is the lowest clear local minimum from 390 to 750 nm, and its place is only rough.", "r²SCAN puts the filled d bands of Cu too high, so any transitions from them begin too low, in a true metal by some tenths of an eV.", "The lowest plasmon is taken as the first energy at which ε₁ rises through zero with an ε₂ under 2, or under 5 if that zero is sharp. The strongest peak of energy loss can lie far higher. Over 8 eV ε₁ often grazes zero, so the plasmon can be many eV wide, and another zero could have counted. Its energy hasn't been tested against measurement."], "values": {"unscreened_plasma_energy_of_free_electrons_eV": 3.71, "least_unscreened_plasma_energy_over_polarisations_eV": 3.27, "polarisation_of_plasmon_and_onset": "along c", "lowest_plasmon_eV": 12.7, "interband_onset_eV": null, "reflectance_percent": {"450 nm": 32, "550 nm": 42, "633 nm": 51, "650 nm": 53}, "permittivity_at_633_nm": {"ε1": -3.5, "ε2": 9.0}, "dip_in_reflectance": {"wavelength_nm": 440, "reflectance_percent": 32}, "interband_ε2": {"0.5 eV": 78, "0.75 eV": 57, "1 eV": 31, "1.25 eV": 22, "1.5 eV": 13, "2 eV": 8.7, "3 eV": 8.2, "5 eV": 10}, "plasmonic_quality_−ε1/ε2_at_633_nm": 0.39, "colour_CIELAB": {"L*": 71, "a*": 4, "b*": 12, "C*": 13}, "sunlight_absorbed_by_an_opaque_piece_percent": 42, "daylight_through_a_10_nm_film_percent": 46, "width_of_hyperbolic_range_eV": 0.0, "absorption_of_a_small_sphere_in_water_um2_per_um3": {"400 to 700 nm": 24, "700 to 1350 nm": 6.9}, "mean_interband_ε2_from_800_to_2500_nm": 38}, "structure": {"cell": {"a": 4.57, "b": 17.911, "c": 4.569}, "sites": [["Sc", "4c", 0, 0.0723, 0.25], ["Sc", "4c", 0, 0.2497, 0.25], ["Sc", "4c", 0, 0.4271, 0.25], ["Rh", "4c", 0, 0.842, 0.25], ["Cu", "4c", 0, 0.6601, 0.25]], "relaxed_in": "r²SCAN", "starting_structure": "a calculated one from the Alexandria database"}, "ground_state": {"method": "r²SCAN", "program": "dft", "energy_above_hull_meV_per_atom": 47, "magnetic_order": "none"}, "notes_on_the_results": {"notes": ["The free electrons' plasma energy is 3.71 eV (3.8 along a, 3.3 along b and 4.0 along c). The plasmon is given for light polarised along c, where the crystal conducts best. That polarisation's ε₁ first rises through zero at 2.44 eV, but with an ε₂ of 7.4 that is too damped to count as a plasmon. The lowest zero that is sharp, or has little loss, is the plasmon at 12.70 eV.", "Up to 8 eV, the mean ε₂ of the transitions between bands has local peaks of 12 at 4.5 eV and 4.6 at 7.4 eV. For light polarised along c, the ε₂ of the transitions between bands is already over 1 at 0.3 eV, the lowest energy that is looked at, so no onset is given. A clear window, in which it stays under 1 just above the plasmon, is looked for only where the plasmon lies under 5 eV.", "At 633 nm, depending on the polarisation, it reflects 49% along a, 50% along b and 52% along c, a contrast of 3 points.", "Between 0.5 and 5 eV, a small sphere of it in water absorbs with its most prominent peak at 2.40 eV, where its cross-section for each volume is 28 μm² per μm³ and ε is 0.22 + 6.4i for the polarisation that absorbs most. By 5 eV that cross-section has risen further, to 52. The sphere's plasmon needs ε₁ near −3.5 and a small ε₂.", "From 4.39 eV to 4.72 eV, ε₁ is negative for one polarisation and positive for another, and that is the widest of several such stretches. But to count as hyperbolic it has to be larger in size than ε₂ in both, and no such range is 0.05 eV wide. Within that stretch it comes nearest at 4.58 eV, where ε is −1.8 + 12i along a, 1.8 + 12i along b and −1.3 + 11i along c."]}, "run_times": {"this_property": ["r²SCAN single point with independent-particle optics (10 atoms, 320 k-points, 160-point k-mesh for the optics, 166 bands, k·p interpolation between the k-points): 2.6 min on 4 vCPUs (AMD EPYC)."]}}